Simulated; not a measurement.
{"formula": "Cr2MnZn", "space_group": "P4mm", "property": "magnetocrystalline anisotropy and orbital moments", "method": {"name": "r²SCAN with spin–orbit coupling, in the projected form, by second variation, summed by tetrahedra", "program": "dft", "known_error": "On 20 ferromagnetic metals in our tests, given their measured structures and orders, it had the measured easy direction for 16 and the anisotropy constant within a factor of two for 10, but another order can reverse its sign. r²SCAN has no unique form for spins that can tilt. On 60 random magnets with small cells, in the DFT code but with smearing, older PAW data and coarser k-meshes, the spin–orbit part in its multicollinear form, which we trust less, differed from the projected form's by a median of 21%, and had the other sign for 6. In the projected form, second variation came within 10% of self-consistent runs for 56 of the 58 of those that had both."}, "notes": ["The anisotropy is for 0 K, and includes the dipolar energy. We haven't tested the orbital moments against measurements.", "The remaining notes are on the crystal's structure and ground state.", "r²SCAN puts the magnetic metals Cr, Fe and Co too low in energy beside many of their compounds, so one that has been made can seem unstable, most of all where that element is among its competing phases.", "r²SCAN can give a metal moments that are too large, or that the real one lacks, and can choose the wrong order.", "r²SCAN's large moments on Cr made several metals' volumes over 5% too large in our tests."], "structure": {"cell": {"a": 3.133, "c": 5.735}, "sites": [["Cr", "1a", 0, 0, 0], ["Cr", "1b", 0.5, 0.5, 0.2479], ["Mn", "1a", 0, 0, 0.4961], ["Zn", "1b", 0.5, 0.5, 0.7468]], "relaxed_in": "r²SCAN", "starting_structure": "a calculated one from the Alexandria database"}, "values": {"anisotropy_constant_MJ_per_m3": -0.35, "anisotropy_energy_meV_per_magnetic_atom": -0.042, "easy_plane_at_right_angles_to": "c", "direction_is_clear_of_the_k_point_error": true, "orbital_moments_μB": {"spins along c": {"Cr1": -0.017, "Cr2": -0.012, "Mn": 0.008}, "spins along a": {"Cr1": -0.015, "Cr2": -0.014, "Mn": 0.008}}}, "ground_state": {"method": "r²SCAN", "program": "dft", "energy_above_hull_meV_per_atom": 44, "magnetic_order": "antiferromagnetic"}, "notes_on_the_results": {"notes": ["In the calculated order, spins are opposed in all of the Cr1–Cr2 pairs at 2.63 Å and in all of the Cr2–Mn pairs at 2.63 Å. An element's sites are numbered as they come in the structure. The real crystal's pattern can be another.", "Spin–orbit coupling is added to the collinear state by second variation. In r²SCAN the spin moments within atomic spheres are Cr1 ±3.20, Cr2 ±2.79, Mn ±3.81 μB. The magnetic atoms are taken to be those of Cr1, Cr2 and Mn.", "The spins lie in the plane at right angles to c. Along c they cost 0.042 meV per magnetic atom more, so K = −0.354 MJ/m³, to within about 0.008 from the k-points and how they are summed.", "In meV per magnetic atom, the energy along a less that along c is made of −0.0033 from spin–orbit coupling in second variation with smearing, +0.0016 from removing the smearing and −0.0399 from the dipolar fields between the atoms (without a sample's shape). Half the change in each element's spin–orbit energy is Cr +0.0071, Mn −0.0017, Zn −0.0086. That splits what two elements cause together equally between them, and would add up to the first part if second order were exact.", "Orbital moments are means over a site's atoms, projected on orthogonalised (Löwdin) atomic orbitals, in second variation, and positive where parallel to the atom's spin.", "The dipolar part is summed over the spin density of the run without spin–orbit coupling. It leaves out each atom's field on itself, taking an atom to be all the points that lie nearest to it. With touching spheres as the atoms, it would be −0.0385 meV per magnetic atom, in place of −0.0399.", "In its projected form, r²SCAN sees the spin density only along the direction that is being tested, so a tilt of the spins away from that direction has no exchange field.", "The finest k-mesh has 3,456 points. The directions' energies are summed on it by tetrahedra, which have no smearing but converge more slowly with the k-mesh. The density, the spin and orbital moments and the elements' shares have a Gaussian smearing of 0.1 eV. The PAW data and the cutoff, of 528 eV, are the defaults of the DFT code."]}, "run_times": {"this_property": ["r²SCAN single point (8 atoms, 432 k-points, spin-polarised): 19 s on 4 vCPUs (Intel Xeon).", "NumPy and SciPy, dipolar sum over the spin density: 2 s on 4 vCPUs (Intel Xeon).", "r²SCAN single point with force-theorem magnetic anisotropy, continued from the converged state (8 atoms, 432 k-points, 3,456-point k-mesh for the non-self-consistent bands, spin-polarised): 3.8 min on 4 vCPUs (Intel Xeon).", "Together these used 17 vCPU-minutes."]}}